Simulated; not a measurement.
{"formula": "Sr3Ga2P4", "space_group": "C2/c", "property": "point defect", "of": {"defect": "interstitial Ga"}, "method": {"name": "r²SCAN supercell at one k-point, searched from several starting structures in PBEsol, corrected for its size, and set against HSE06's band edges", "program": "VASP 6.6.1, with our DFT code for the band edges and the permittivity, and pydefect 0.10.1 for the correction", "known_error": "This sort of defect wasn't checked systematically, but donors' levels deeper than 0.1 eV were 0.4 eV from measured ones on average, and anion vacancies' 0.6 eV; formation energies were 0.5 eV off for Schottky and Frenkel pairs, nearly all in halides, and a like calculation of neutral oxygen vacancies was 0.8 eV off."}, "notes": ["Charges from +3 to −1 were calculated, in a supercell of 54 atoms whose images lie 10.2 Å apart. There, at one mean-value k-point, away from Γ, VASP relaxed eleven defect structures with PBEsol, and then, with r²SCAN, the best at each charge that the defect held. A relaxation stops, often at its first step in the second functional, once it is predicted to gain under 4 meV more in the first or 8 meV in the second, and that gain is counted. One that runs out of steps may have up to 50 meV left. The size correction (after Kumagai and Oba) uses a static permittivity of 14.8 to 18.5 by axis.", "The remaining notes are on the crystal's structure and ground state.", "The gap in r²SCAN is typically 20 to 30% too narrow, by our tests."], "caution": "Some of these results are doubtful; see the notes after them.", "values": {"host_band_gap_eV": 1.77, "stable_charges": [3, 1, 0], "further_charges_may_be_stable": true, "transition_levels": [{"charges": "+3/+1", "above_valence_band_eV": 0.53, "below_conduction_band_eV": 1.25}, {"charges": "+1/0", "above_valence_band_eV": 1.54, "below_conduction_band_eV": 0.23, "kind": "probably a shallow donor"}], "formation_energy_with_fermi_level_at_valence_band_top_eV": {"+3": 0.07, "+2": 0.6, "+1": 1.12, "0": 2.67}, "formation_energy_with_fermi_level_in_mid_gap_eV": 2.01, "growth_for_these_energies": {"favours_the_defect": "most", "chemical_potentials_from_elements_at_0_K_eV": {"Ga": -0.16}, "in_equilibrium_with": ["solid SrGa₄ from the Materials Project", "solid SrGa₂P₂ (structure by analogy)"]}, "opposite_growth": {"chemical_potentials_from_elements_at_0_K_eV": {"Ga": -0.72}, "in_equilibrium_with": ["solid Sr₃P₄ from the Materials Project"], "adds_to_formation_energy_eV": 0.57}, "unpaired_electrons": {"+3": 0, "+1": 0, "0": 1}, "capture_of_a_carrier": {"charge_before": 3, "captures": "electron", "zero_phonon_line_eV": 1.24, "relaxation_energy_eV": 0.28, "mean_phonon_energy_meV": 26, "huang_rhys_factor": 11.0, "classical_barrier_to_nonradiative_capture_eV": 0.82, "emission_peak_if_radiative_eV": 0.96, "emission_width_at_300_K_eV": 0.3}}, "structure": {"cell": {"a": 13.201, "b": 10.219, "c": 6.661, "beta": 90.41}, "sites": [["Sr", "4e", 0, 0.1003, 0.25], ["Sr", "8f", 0.1235, 0.3712, 0.5393], ["Ga", "8f", 0.2037, 0.1205, 0.9174], ["P", "8f", 0.1194, 0.3231, 0.0224], ["P", "8f", 0.1581, 0.0817, 0.5757]], "relaxed_in": "r²SCAN", "starting_structure": "a calculated one from the Materials Project"}, "ground_state": {"method": "r²SCAN", "program": "our DFT code", "energy_above_hull_meV_per_atom": 0, "magnetic_order": "none"}, "notes_on_the_results": {"notes": ["Aligned by the mean electrostatic potential, HSE06's valence-band top lies 0.24 eV below r²SCAN's, and its conduction-band bottom 0.11 eV above r²SCAN's, whose gap is 1.42 eV with the supercell's settings. Unless it is said below, a deep level stays put while those edges move, so its depth changes by that edge's shift.", "The level (+3/+1) takes more than one electron at once, but there the charge +2 lies 0.01 eV higher, so near that a negative U isn't shown. At a charge of 0 the electron has a wide orbital made of the band's own states, so that electron's energy is counted from the conduction-band bottom, and moves with it from r²SCAN to HSE06.", "At a charge of +3, it has 4 P at 2.43 to 2.49 Å. At a charge of +1, it has 4 P at 2.59 to 2.70 Å, 2 Sr at 3.02 to 3.06 Å and 2 Ga at 3.07 to 3.11 Å. At a charge of 0, with one unpaired electron and 31% of the atoms' spin on two Ga, it has 4 P at 2.59 to 2.73 Å, 3 Sr at 3.03 to 3.14 Å and 2 Ga at 3.06 to 3.14 Å.", "From its element at 0 K, whatever else that would form, it costs 0.16 eV less.", "At a charge of +3 the defect can capture an electron from the conduction-band bottom, which frees 1.24 eV. The atoms then move, by 3.0 amu^½ Å in mass-weighted distance, and give 0.28 eV to phonons, so the emission peaks at 0.96 eV. Of that relaxation, 0.07 eV is the correction for the cell's size, mostly for the ions' polarisation beyond it. The motion and its forces are only those within the cell. By the forces that set off that motion, the phonons' mean energy is 26 meV, and so the Huang–Rhys factor is 11. That makes the band 0.20 eV wide at half its height in the cold, and 0.30 eV at 300 K. The two states' parabolas cross 0.82 eV up, which is the classical barrier to capture without light. Any error in HSE06's gap passes into these energies. This capture is at the level (+3/+2), 0.53 eV above the valence-band top and 1.24 eV below the conduction-band bottom. That isn't among the levels above, since the state at a charge of +2 misses being stable by 0.01 eV where it comes nearest. In that state, with one unpaired electron, it has 4 P at 2.50 to 2.58 Å. Stiff modes rule the phonons' mean energy, so the Huang–Rhys factor is a lower bound. In our tests in GaN, this method's emission peaks were 0.15 to 0.9 eV too low.", "With the Fermi level at the valence-band top, the formation energy is 4.46 eV at a charge of −1. By these runs that charge is never stable, and in a larger cell the defect may not keep it.", "The level (+1/0) is probably shallow, since nearly all of its depth is the correction for the cell's size. Each charge's spin was chosen at a k-point that splits degenerate levels, and in PBEsol unless another came close there, so a higher one may be the true one. Only its likeliest places were calculated, so a lower one may have been missed. Only the nearest neighbours are listed, so longer bonds may be left out.", "The remaining notes are on the crystal's structure and ground state.", "Learned potentials relaxed some other structures of this formula and put them higher, and DFT didn't calculate them, so one may still be lower."]}, "run_times": {"this_property": ["Our DFT code, r²SCAN single point (18 atoms, 24 k-points): 11 s on 4 vCPUs (AMD EPYC).", "Our DFT code, HSE06 single point with band energies (18 atoms, 36 k-points, bands at 4 k-points): 2.8 min on 32 vCPUs (AMD EPYC).", "Our DFT code, r²SCAN single point with band energies (18 atoms, 50 k-points, bands at 4 k-points): 15 s on 4 vCPUs (AMD EPYC).", "Our DFT code, r²SCAN DFPT Γ-point phonons, permittivity and Born charges with their ground state (18 atoms, 32 k-points, further k-points of its own for the field's response): 2.4 min on 16 vCPUs (AMD EPYC).", "pydefect, finite-size charge corrections, 16 runs: 2 to 3 s each on 4 vCPUs (AMD EPYC), summing to 43 s.", "Its runs, timed or not, include those on the perfect crystal, and any on an element, but not those behind its hull of competing phases."]}}